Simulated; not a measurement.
{"formula": "Rb2TbScTe4", "space_group": "P2/m", "property": "point defect", "of": {"defect": "N on Te's site", "site": ["Te", "2m", 0.2438, 0, 0.6996]}, "method": {"name": "HSE06 supercell at one k-point, with the atoms held where r²SCAN+rVV10 left them after a search in PBEsol, and corrected for its size", "program": "VASP 6.6.1, with our DFT code for the band gap and the permittivities, and pydefect 0.10.1 for the correction"}, "notes": ["Charges from +1 to −1 were calculated, in a supercell of 48 atoms whose images lie 9.8 Å apart. There, at one mean-value k-point, away from Γ, VASP relaxed eleven defect structures with PBEsol, and then, with r²SCAN+rVV10, the best at each charge that the defect held. A relaxation stops, often at its first step in the second functional, once it is predicted to gain under 4 meV more in the first or 8 meV in the second, and that gain is counted. One that runs out of steps may have up to 50 meV left. The size correction (after Kumagai and Oba) uses a static permittivity of 7.8 to 15.7 by axis. Of two sites it is on the one that is lowest at a charge of −1, by 0.05 eV in PBEsol. Its other charges were started only there, and on another site its levels may differ.", "Only the nearest neighbours are listed, so longer bonds may be left out.", "A shallow level's depth isn't the hybrid's own, since the model takes its mass and permittivity from the study in r²SCAN.", "The remaining notes are on the crystal's structure and ground state.", "Tb is calculated as trivalent, with its 4f electrons held in the core, so their moment and levels are left out. Its PAW file is pslibrary's, regenerated with an added f projector that was set by agreement with VASP.", "The gap in r²SCAN+rVV10 is typically 20 to 30% too narrow, by our tests."], "caution": "Some of these results are doubtful; see the notes after them.", "structure": {"cell": {"a": 7.626, "b": 4.399, "c": 8.792, "beta": 106.77}, "sites": [["Rb", "1a", 0, 0, 0], ["Rb", "1e", 0.5, 0.5, 0], ["Tb", "1f", 0, 0.5, 0.5], ["Sc", "1g", 0.5, 0, 0.5], ["Te", "2m", 0.2438, 0, 0.6996], ["Te", "2n", 0.2789, 0.5, 0.3059]], "relaxed_in": "r²SCAN+rVV10", "starting_structure": "a calculated one from the Alexandria database"}, "values": {"host_band_gap_eV": 1.72, "stable_charges": [0, -1], "transition_levels": [{"charges": "0/-1", "above_valence_band_eV": 0.04, "below_conduction_band_eV": 1.68, "kind": "shallow acceptor"}]}, "ground_state": {"method": "r²SCAN+rVV10", "program": "our DFT code", "energy_above_hull_meV_per_atom": 8, "magnetic_order_without_4f_moments": "none"}, "notes_on_the_results": {"notes": ["VASP then ran HSE06 on two of the defect's structures and on the perfect cell, with the atoms held. Those are the states that were stable in r²SCAN or might become so, and the hybrid hasn't tested any other charge. The valence-band top is the perfect cell's highest level, moved by r²SCAN's step from its k-point to the true top, and the gap of 1.7 eV is HSE06's by our DFT code. Spin–orbit coupling is left out, and may narrow that gap by up to a few tenths of an eV. The 4f electrons of Tb are held in the core, so any band edge, level or trapping that they would bring is left out.", "As the Fermi level rises through the gap, the defect's charge goes from 0 to −1. (0/−1) is shallow: no deeper state of its hole was found, and a hydrogen-like model with a calculated band mass of 0.47 free-electron masses binds it by roughly 0.041 eV. No positive state was found to be stable in the gap.", "Counting from the valence-band top, the study from r²SCAN+rVV10's energies, in the same gap, has (0/−1) shallow, about 0.041 eV from the valence-band top by a hydrogen-like model.", "At a charge of −1, it has 1 Sc at 2.00 Å and 2 Tb at 2.22 Å, where Te had 1 Sc at 2.98 Å, 2 Tb at 3.08 Å and 3 Rb at 3.56 to 3.64 Å (of which 3 Rb are now 4.28 to 4.41 Å away), and lies 1.0 Å off the site.", "In HSE06 some of the charge is in a band at a charge of 0, so that state is left out.", "These further numbers aren't settled. A state at a charge of 0 isn't counted, since some of the charge is in a band. If it is counted, then by HSE06's own states, at 0 and −1, (0/−1) lies 0.06 eV above the valence-band top. The energy of so spread a hole depends on the cell. At its one k-point, the perfect crystal's highest filled level lies 0.15 eV below the valence-band top, and the hole gains up to 0.08 eV by exchange with itself."], "on_the_method": {"known_error": "Only two deep acceptors' levels were checked, which were 0.06 and 0.13 eV deeper than measured."}}, "run_times": {"this_property": ["Our DFT code, r²SCAN single point, 2 runs (8 atoms): 7 s (36 k-points) and 17 s (140 k-points) on 4 vCPUs (Intel Xeon).", "Our DFT code, r²SCAN single point with band energies (8 atoms, 36 k-points, bands at 96 k-points): 14 s on 16 vCPUs (Intel Xeon).", "Our DFT code, r²SCAN single point with band energies, 2 runs (8 atoms): 12 s (36 k-points, bands at 21 k-points) and 13 s (72 k-points, bands at 4 k-points) on 4 vCPUs (Intel Xeon).", "Our DFT code, HSE06 single point with band energies (8 atoms, 48 k-points, bands at 1 k-point): 1.9 min on 16 vCPUs (Intel Xeon).", "Our DFT code, r²SCAN DFPT Γ-point phonons, permittivity and Born charges with their ground state (8 atoms, 80 k-points, 384-point k-mesh for the field's response in a reduced basis, 672-point k-mesh for the sum of the electric susceptibility): 9.0 min on 16 vCPUs (Intel Xeon).", "pydefect, finite-size charge corrections, 11 runs: 2 to 3 s each on 4 vCPUs (AMD EPYC), summing to 26 s.", "Its runs, timed or not, include those on the perfect crystal, and the semilocal search for the defect's structures."]}}